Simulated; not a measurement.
{"material": "Im-3m Mo(111) on P6₃/mmc Ti₃Al(0001)", "family": "joints between two conductors", "design": {"substrate": "Ti3Al", "film": "Mo", "fit": 1}, "method": "One abrupt interface between two stoichiometric slabs in vacuum, at 0 K, with the film strained to the substrate. Indices are on the axes of each space group's standard setting. Each crystal was relaxed beforehand in r²SCAN+rVV10 in VASP. The learned potential PET-MAD ranked its faces and endings, and with D3 chose the arrangement, and but for magnetic metals and some other magnets set the film's thinning and inner displacements and each slab's far face, which DFT holds as they are. r²SCAN+rVV10 in our DFT code (PAW, 480 eV, dipole correction) relaxed up to 6 Å on each side of the interface, and the same atoms of each slab alone, for up to three pairs of endings. The values are those of the pair with the highest work of separation less the cost of its two cuts, which is the potential's less what the bare slabs gain in DFT.", "check_against_measurements": {"summary": "The works were compared with published values for 30 pairs. The 6 pairs of solid elements, whose values rest on estimated surface energies, were 0.27 J/m² off (root mean square), but the 24 of a metal on a carbide, nitride or boride, mostly measured as liquid drops and then raised by 28% (the median by which the solid metals' calculated surface energies exceed their liquids' measured surface tensions), were 1.3 J/m² too high on average, and their differences hardly beat predicting none (1.15 against 1.26 J/m²). The work functions of 41 faces, nearly all of elements, were 0.31 eV off, and 0.11 eV too low on average. Works between other compounds, and the distance, are unchecked. About a fifth of the library was added after this comparison: most of its magnets, ordered alloys and semimetals, every crystal of over 24 atoms, and those with Pr, Nd or a noble gas.", "properties": {"work of separation": {"bar": "missed, with an error in a change of 1.18 J/m², against a bar of 0.45 and 1.44 for predicting no change", "least_change_taken_as_resolved": "1.45 J/m²"}, "contact potential": {"bar": "missed, with an error in a change of 0.41 eV, against a bar of 0.30 and 0.82 for predicting no change", "least_change_taken_as_resolved": "0.45 eV"}}}, "warnings": ["Nothing tests how far the two crystals would react in time, or whether this interface could be grown. Other faces, endings or oxygen contents can give very different values."], "caution": "Some of these results are doubtful; see the notes after them.", "substrate": {"formula": "Ti3Al", "space_group": "P6_3/mmc", "lattice_lengths_A": [5.74, 5.74, 4.624], "face": "(0001)", "cells_in_the_ending": 1, "outer_planes_before_relaxing": "Ti₃Al, Ti₃Al at 2.3 Å", "on_the_relaxed_bare_face": "each element's outermost atom lies at a depth of 0.0 Å for Al and 0.1 Å for Ti", "bare_work_function_eV": 4.36}, "film": {"formula": "Mo", "space_group": "Im-3m", "lattice_lengths_A": [3.149, 3.149, 3.149], "face": "(111)", "cells_in_the_ending": 1, "outer_planes_before_relaxing": "Mo, Mo at 0.9 Å, Mo at 1.8 Å, Mo at 2.7 Å", "note": "The lattice lengths are the unstrained crystal's, and the bare levels the strained film's.", "bare_work_function_eV": 4.0}, "fit": "7 cells of Mo(111) on 4 of Ti₃Al(0001), with [3-1-2] along [11-20], in 114.2 Å² and 171 atoms; the film is strained by −2.5% and −2.5% in the plane and +2.3% along its normal", "values": {"work_of_separation_J_per_m2": 4.4, "shortest_distance_across_A": 2.43, "contact_potential_eV": -0.36}, "standard_errors": {}, "definitions": {"work_of_separation_J_per_m2": "The energy to part the interface into two relaxed slabs, with the film still strained.", "shortest_distance_across_A": "The shortest distance between an atom of the substrate and one of the film.", "contact_potential_eV": "The film's work function less the substrate's, on the bare faces that join."}, "search": ["the learned potential PET-MAD, with D3's dispersion, relaxed 32 placings, and has a work of separation of 4.81 J/m² for this one", "Ti₃Al ends, before relaxing and in one cell of its face, in Ti₃Al, Ti₃Al at 2.3 Å"], "other_endings": [], "bonding": "shortest distance across 2.43 Å (Mo–Ti, the film's atom first); contacts within 1.17 times their covalent radii and 0.7 Å of both atoms' shortest: Mo–Ti 39.4 per nm² at 2.43–3.29 Å, Mo–Al 10.5 per nm² at 2.47–3.14 Å", "structure": {"cell_A": [[11.481, 0.0, 0.0], [-5.74, 9.943, 0.0], [0.0, 0.0, 35.84]], "symbols": "Ti Ti Ti Al Ti Ti Ti Al Ti Ti Ti Al Ti Ti Ti Al Ti Ti Ti Al Ti Ti Ti Al Ti Ti Ti Al Ti Ti Ti Al Ti Ti Ti Al Ti Ti Ti Al Ti Ti Ti Al Ti Ti Ti Al Ti Ti Ti Al Ti Ti Ti Al Ti Ti Ti Al Ti Ti Ti Al Ti Ti Ti Al Ti Ti Ti Al Ti Ti Ti Al Ti Ti Ti Al Mo Mo Mo Mo Mo Mo Mo Mo Mo Mo Mo Mo Mo Mo Mo Mo Mo Mo Mo Mo Mo Mo Mo Mo Mo Mo Mo Mo Mo Mo Mo Mo Mo Mo Mo Mo Mo Mo Mo Mo Mo Mo Mo Mo Mo Mo Mo Mo Mo Mo Mo Mo Mo Mo Mo Mo Mo Mo Mo Mo Mo Mo Mo Mo Mo Mo Mo Mo Mo Mo Mo Mo Mo Mo Mo Mo Mo Mo Mo Mo Mo Mo Mo Mo Mo Mo Mo Mo Mo Mo Mo", "substrate_atoms": 80, "positions_from_the_learned_potential_A": [[1.52, 0.87, 7.09], [2.87, 3.21, 7.09], [4.21, 0.88, 7.08], [-0.0, 3.31, 6.98], [1.42, 4.13, 9.31], [0.0, 1.68, 9.31], [-1.41, 4.13, 9.32], [2.87, 1.66, 9.37], [1.46, 0.85, 11.66], [2.87, 3.28, 11.66], [4.28, 0.85, 11.66], [-0.0, 3.31, 11.66], [1.51, 3.96, 13.73], [0.05, 1.48, 14.71], [-1.15, 4.1, 14.02], [2.94, 1.56, 14.01], [2.34, 0.49, 17.0], [2.08, 2.98, 16.22], [4.79, 0.39, 16.15], [-0.58, 3.43, 17.03], [-1.35, 5.85, 7.09], [-0.0, 8.18, 7.09], [1.34, 5.85, 7.08], [-2.87, 8.28, 6.98], [-1.45, 9.1, 9.31], [-2.87, 6.66, 9.31], [-4.28, 9.1, 9.32], [0.0, 6.63, 9.37], [-1.41, 5.82, 11.66], [-0.0, 8.25, 11.66], [1.41, 5.82, 11.66], [-2.87, 8.29, 11.66], [-1.28, 9.16, 13.76], [-2.92, 6.48, 13.86], [-4.27, 9.09, 13.88], [-0.05, 6.72, 13.88], [-1.47, 5.86, 16.23], [0.21, 7.87, 16.89], [1.27, 5.55, 15.73], [-2.63, 8.22, 15.71], [7.26, 0.87, 7.09], [8.61, 3.21, 7.09], [9.95, 0.88, 7.08], [5.74, 3.31, 6.98], [7.16, 4.13, 9.31], [5.74, 1.68, 9.31], [4.33, 4.13, 9.32], [8.61, 1.66, 9.37], [7.21, 0.85, 11.66], [8.61, 3.28, 11.66], [10.02, 0.85, 11.66], [5.74, 3.31, 11.66], [7.07, 4.22, 13.77], [5.88, 1.83, 14.09], [4.17, 4.1, 14.08], [8.69, 1.69, 13.86], [6.81, 1.85, 16.99], [8.53, 3.59, 15.74], [9.41, 0.72, 16.3], [5.89, 4.21, 16.2], [4.39, 5.85, 7.09], [5.74, 8.18, 7.09], [7.08, 5.85, 7.08], [2.87, 8.28, 6.98], [4.29, 9.1, 9.31], [2.87, 6.66, 9.31], [1.46, 9.1, 9.32], [5.74, 6.63, 9.37], [4.34, 5.82, 11.66], [5.74, 8.25, 11.66], [7.15, 5.82, 11.66], [2.87, 8.29, 11.66], [4.3, 9.14, 13.93], [2.88, 6.7, 13.87], [1.46, 9.27, 14.51], [5.71, 6.64, 14.17], [3.55, 5.14, 17.02], [5.85, 8.75, 16.26], [7.44, 6.33, 16.94], [3.1, 7.85, 16.29], [0.14, 1.13, 28.86], [4.24, 9.18, 28.12], [-4.78, 8.71, 27.33], [0.14, 1.13, 26.33], [4.24, 9.18, 25.4], [-4.78, 8.7, 24.5], [0.14, 1.13, 23.53], [4.24, 9.18, 22.6], [-4.79, 8.7, 21.69], [0.14, 1.12, 20.77], [4.24, 9.2, 19.79], [-4.8, 8.67, 18.96], [0.16, 1.09, 17.96], [1.78, 9.65, 28.86], [0.14, 7.76, 28.12], [2.6, 7.29, 27.33], [1.78, 9.65, 26.33], [0.14, 7.76, 25.4], [2.6, 7.28, 24.5], [1.78, 9.65, 23.53], [0.14, 7.76, 22.6], [2.61, 7.29, 21.68], [1.79, 9.67, 20.76], [0.16, 7.78, 19.85], [2.62, 7.34, 18.92], [1.78, 9.62, 17.98], [5.07, 6.81, 28.86], [3.42, 4.92, 28.12], [5.88, 4.45, 27.33], [5.06, 6.81, 26.33], [3.42, 4.92, 25.4], [5.88, 4.44, 24.5], [5.06, 6.81, 23.53], [3.42, 4.91, 22.59], [5.88, 4.43, 21.68], [5.06, 6.81, 20.78], [3.45, 4.9, 19.83], [5.86, 4.44, 18.9], [5.1, 6.85, 18.07], [-2.32, 8.23, 28.86], [7.52, 6.34, 28.12], [-1.5, 5.87, 27.33], [-2.32, 8.23, 26.33], [7.52, 6.34, 25.4], [-1.5, 5.86, 24.5], [-2.32, 8.23, 23.53], [7.53, 6.33, 22.6], [-1.49, 5.86, 21.67], [-2.32, 8.23, 20.78], [7.52, 6.31, 19.86], [-1.49, 5.85, 18.92], [-2.32, 8.2, 18.14], [0.96, 5.39, 28.86], [-0.68, 3.5, 28.12], [1.78, 3.03, 27.33], [0.96, 5.39, 26.33], [-0.68, 3.5, 25.4], [1.78, 3.02, 24.5], [0.96, 5.39, 23.53], [-0.68, 3.5, 22.6], [1.79, 3.02, 21.67], [0.98, 5.4, 20.75], [-0.67, 3.48, 19.85], [1.79, 3.01, 18.88], [0.99, 5.4, 18.12], [4.25, 2.55, 28.86], [2.6, 0.66, 28.12], [5.06, 0.18, 27.33], [4.24, 2.55, 26.33], [2.6, 0.66, 25.4], [5.06, 0.18, 24.5], [4.24, 2.55, 23.53], [2.61, 0.66, 22.6], [5.06, 0.18, 21.67], [4.24, 2.54, 20.74], [2.6, 0.67, 19.83], [5.04, 0.18, 18.88], [4.26, 2.55, 17.89], [8.35, 3.97, 28.86], [6.7, 2.08, 28.12], [9.16, 1.6, 27.33], [8.35, 3.97, 26.33], [6.7, 2.08, 25.4], [9.16, 1.6, 24.5], [8.34, 3.97, 23.53], [6.7, 2.08, 22.59], [9.16, 1.6, 21.67], [8.34, 3.96, 20.75], [6.68, 2.06, 19.82], [9.2, 1.6, 18.9], [8.34, 3.96, 18.08]], "relaxed_positions_A": [[1.52, 0.87, 7.09], [2.87, 3.21, 7.09], [4.21, 0.88, 7.08], [-0.0, 3.31, 6.98], [1.42, 4.13, 9.31], [0.0, 1.68, 9.31], [-1.41, 4.13, 9.32], [2.87, 1.66, 9.37], [1.46, 0.85, 11.66], [2.87, 3.28, 11.66], [4.28, 0.85, 11.66], [0.0, 3.31, 11.66], [1.53, 3.91, 13.72], [0.07, 1.44, 14.71], [-1.13, 4.08, 14.01], [2.94, 1.55, 14.03], [2.38, 0.47, 16.94], [2.1, 2.96, 16.24], [4.82, 0.43, 16.15], [-0.59, 3.38, 17.03], [-1.35, 5.85, 7.09], [-0.0, 8.18, 7.09], [1.34, 5.85, 7.08], [-2.87, 8.28, 6.98], [-1.45, 9.1, 9.31], [-2.87, 6.66, 9.31], [-4.28, 9.1, 9.32], [0.0, 6.63, 9.37], [-1.41, 5.82, 11.66], [0.0, 8.25, 11.66], [1.41, 5.82, 11.66], [-2.87, 8.29, 11.66], [-1.3, 9.17, 13.75], [-2.93, 6.44, 13.87], [-4.26, 9.08, 13.91], [-0.08, 6.73, 13.89], [-1.41, 5.83, 16.26], [0.23, 7.85, 16.86], [1.29, 5.52, 15.7], [-2.56, 8.18, 15.71], [7.26, 0.87, 7.09], [8.61, 3.21, 7.09], [9.95, 0.88, 7.08], [5.74, 3.31, 6.98], [7.16, 4.13, 9.31], [5.74, 1.68, 9.31], [4.33, 4.13, 9.32], [8.61, 1.66, 9.37], [7.21, 0.85, 11.66], [8.61, 3.28, 11.66], [10.02, 0.85, 11.66], [5.74, 3.31, 11.66], [7.04, 4.21, 13.76], [5.91, 1.84, 14.09], [4.18, 4.1, 14.07], [8.69, 1.68, 13.88], [6.86, 1.91, 16.96], [8.52, 3.66, 15.73], [9.41, 0.81, 16.35], [5.88, 4.26, 16.2], [4.39, 5.85, 7.09], [5.74, 8.18, 7.09], [7.08, 5.85, 7.08], [2.87, 8.28, 6.98], [4.29, 9.1, 9.31], [2.87, 6.66, 9.31], [1.46, 9.1, 9.32], [5.74, 6.63, 9.37], [4.34, 5.82, 11.66], [5.74, 8.25, 11.66], [7.15, 5.82, 11.66], [2.87, 8.29, 11.66], [4.27, 9.14, 13.95], [2.87, 6.7, 13.89], [1.45, 9.26, 14.43], [5.7, 6.63, 14.22], [3.52, 5.16, 17.01], [5.86, 8.78, 16.28], [7.45, 6.37, 16.95], [3.12, 7.9, 16.29], [0.15, 1.13, 28.91], [4.25, 9.18, 28.17], [-4.77, 8.7, 27.38], [0.15, 1.12, 26.38], [4.25, 9.17, 25.46], [-4.77, 8.7, 24.55], [0.15, 1.12, 23.58], [4.25, 9.18, 22.66], [-4.78, 8.7, 21.74], [0.17, 1.12, 20.83], [4.25, 9.19, 19.85], [-4.77, 8.68, 19.0], [0.17, 1.08, 18.01], [1.79, 9.65, 28.91], [0.15, 7.75, 28.17], [2.61, 7.28, 27.38], [1.79, 9.65, 26.38], [0.15, 7.75, 25.46], [2.61, 7.28, 24.55], [1.79, 9.65, 23.58], [0.16, 7.76, 22.66], [2.62, 7.29, 21.73], [1.79, 9.66, 20.81], [0.16, 7.78, 19.9], [2.62, 7.32, 18.93], [1.77, 9.62, 18.01], [5.07, 6.81, 28.91], [3.43, 4.91, 28.17], [5.89, 4.44, 27.38], [5.07, 6.81, 26.38], [3.43, 4.91, 25.46], [5.89, 4.44, 24.55], [5.07, 6.81, 23.58], [3.43, 4.91, 22.65], [5.89, 4.43, 21.73], [5.06, 6.81, 20.83], [3.45, 4.9, 19.88], [5.88, 4.45, 18.94], [5.11, 6.85, 18.11], [-2.31, 8.23, 28.91], [7.53, 6.33, 28.17], [-1.49, 5.86, 27.38], [-2.31, 8.23, 26.38], [7.53, 6.33, 25.46], [-1.49, 5.86, 24.55], [-2.31, 8.23, 23.58], [7.53, 6.33, 22.66], [-1.49, 5.86, 21.72], [-2.3, 8.24, 20.83], [7.53, 6.32, 19.92], [-1.48, 5.86, 18.97], [-2.3, 8.22, 18.17], [0.97, 5.39, 28.91], [-0.67, 3.49, 28.17], [1.79, 3.02, 27.38], [0.97, 5.39, 26.38], [-0.67, 3.49, 25.46], [1.79, 3.02, 24.55], [0.97, 5.38, 23.58], [-0.67, 3.5, 22.65], [1.8, 3.02, 21.72], [0.99, 5.4, 20.8], [-0.65, 3.48, 19.91], [1.81, 3.02, 18.92], [0.98, 5.4, 18.16], [4.25, 2.55, 28.91], [2.61, 0.65, 28.17], [5.07, 0.18, 27.38], [4.25, 2.54, 26.38], [2.61, 0.65, 25.46], [5.07, 0.18, 24.55], [4.25, 2.54, 23.58], [2.62, 0.66, 22.66], [5.07, 0.18, 21.73], [4.25, 2.55, 20.79], [2.62, 0.67, 19.89], [5.07, 0.19, 18.91], [4.29, 2.55, 17.89], [8.35, 3.97, 28.91], [6.71, 2.07, 28.17], [9.17, 1.6, 27.38], [8.35, 3.97, 26.38], [6.71, 2.07, 25.46], [9.17, 1.6, 24.55], [8.35, 3.96, 23.58], [6.71, 2.07, 22.65], [9.17, 1.6, 21.71], [8.35, 3.96, 20.81], [6.69, 2.06, 19.87], [9.2, 1.58, 18.96], [8.35, 3.96, 18.13]], "largest_force_eV_per_A": 0.069}, "notes_on_the_results": {"warnings": ["The joined cell has rearranged, moving an atom of Ti in Ti₃Al by 1.3 Å, and another search could end elsewhere."]}, "run_times": ["structure search with the learned potential PET-MAD and D3 (171 atoms): 300 s on 16 vCPUs (AMD EPYC).", "r²SCAN+rVV10 relaxation of a slab in our DFT code, 3 runs (80 to 171 atoms): 95 to 400 s each on 16 vCPUs (AMD EPYC).", "r²SCAN+rVV10 single point of a slab in our DFT code (171 atoms): 306 s on 60 vCPUs (AMD EPYC).", "r²SCAN+rVV10 single point of a slab in our DFT code, 2 runs (80 to 91 atoms): 59 to 137 s each on 16 vCPUs (AMD EPYC, Intel Xeon)."]}